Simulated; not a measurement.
{"formula": "Ba(ClO3)2·H2O", "space_group": "C2/c", "property": "Bader charges", "method": {"name": "r²SCAN, with Bader's analysis of the density", "program": "our DFT code", "known_error": "In our tests on over 100 crystals, our DFT code's and VASP's mean charges of an element differed by 0.01 e in the median, and by about 0.3 e at most, in perchlorates, where our DFT code's match a calculation with all the electrons."}, "notes": ["Sites are numbered by element in the order of the structure's list, and are given only where an element's atoms differ by 0.05 e or more.", "A Bader charge is not an oxidation state: in a salt it's usually smaller, and in an alloy it also counts how the atoms share the space.", "Our own script averages the atoms' charges, and gives any maximum of the density on a bond between two like atoms of a non-metal or metalloid to those atoms.", "The remaining notes are on the crystal's structure and ground state.", "The gap in r²SCAN is typically 20 to 30% too narrow, by our tests."], "structure": {"cell": {"a": 12.572, "b": 7.858, "c": 8.922, "beta": 131.6}, "sites": [["Ba", "4e", 0, 0.1441, 0.25], ["H", "8f", 0.0419, 0.2715, 0.8651], ["Cl", "8f", 0.1953, 0.4755, 0.6928], ["O", "4e", 0, 0.8008, 0.25], ["O", "8f", 0.1153, 0.3605, 0.1191], ["O", "8f", 0.1523, 0.0174, 0.6364], ["O", "8f", 0.191, 0.4106, 0.5306]], "relaxed_in": "r²SCAN", "starting_structure": "a measured one from the Crystallography Open Database"}, "values": {"mean_charges_e": {"Ba": 1.74, "H": 0.62, "Cl": 2.19, "O": -1.05}, "charges_of_unlike_sites_e": {"O1": -1.25, "O2": -1.02, "O3": -1.02, "O4": -1.01}, "mean_basin_volumes_Å3": {"Ba": 23.8, "H": 2.1, "Cl": 12.0, "O": 15.9}}, "ground_state": {"method": "r²SCAN", "program": "our DFT code", "energy_above_hull_meV_per_atom": 97, "magnetic_order": "none"}, "run_times": {"this_property": ["Our DFT code, r²SCAN single point with Bader charges (24 atoms, 5×5×5 k-mesh): 16 s on 16 vCPUs (AMD EPYC)."]}}